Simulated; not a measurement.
{"formula": "LiCo2O4", "space_group": "P2/m", "property": "lattice thermal conductivity", "of": {"temperature_K": 600}, "method": {"name": "the phonons' Boltzmann equation with three-phonon, four-phonon and isotope scattering but none by spins, and wave-like tunnelling between branches, on forces from r²SCAN+U", "program": "The DFT code, phono3py 4.13 and FourPhonon 1.3, with our own scripts for the force constants", "known_error": "In our test of r²SCAN near 300 K on 7 crystals with such strongly damped phonons, it was typically a factor of 1.4 from the measured value, and mostly too low. None of those was a metal or a magnet, or held hydrogen."}, "notes": ["The crystal is taken as perfectly ordered, and any mixing of its elements on one kind of site, as in a solid solution, would usually lower the conductivity, and greatly if their masses differ widely.", "The conductivity is a mean over directions, for the perfect lattice as it is at 0 K, whether or not that survives to this temperature.", "The force constants were fitted to the forces in 100 randomly displaced supercells, with Born charges found by perturbation theory with PBEsol+U, on the crystal as relaxed in that, with a U of 3.32 eV on Co.", "The strongest bonds set the cubic forces' share, which says little of a loosely held atom.", "The carriers' medians are weighted by the heat that each mode carries, and that of the free path needn't be the product of the other two. These medians follow whichever modes still carry the heat, so more scattering can raise them.", "The carriers' speed along a direction is only its part that way, and the figures that name no direction are of the mean.", "Branches are counted from the lowest at each wavevector.", "The phonons' mesh has 1,683 wavevectors, and a listed mode's share of the heat is that of all its equivalent wavevectors together. The modes nearest Γ also stand for the longer waves that the mesh misses, so their shares, and those of the lowest frequencies, depend on the mesh. The four-phonon rates are sampled at random, so the lifetime and share of a mode that is scattered mostly that way can be far off.", "Tunnelling between branches is in the conductivity, and is left out of the shares of the heat and of the medians.", "An element's sites are numbered in the order in which the structure lists them.", "The heat capacity and the diffusivity too are the vibrations' alone.", "Wavevectors q are in the reciprocal axes of the conventional cell.", "The remaining notes are on the crystal's structure and ground state.", "A real form can lie above another if it is made at high pressure or temperature. DFT can also misrank two forms, as r²SCAN puts rutile above anatase, and hcp Co above bcc.", "In our tests on oxides, the gap in r²SCAN with a U missed measured ones by 0.5 eV on average, and was about as often too wide as too narrow.", "r²SCAN+U can choose the wrong magnetic order, or give one to a crystal that really has none."], "caution": "Some of these results are doubtful; see the notes after them.", "values": {"conductivity_W_per_m_K": 7.2, "conductivity_by_axis_W_per_m_K": {"a": 8.8, "b": 12, "c": 2.0}, "principal_conductivities_W_per_m_K": [1.2, 8.9, 12], "isotopically_pure_conductivity_W_per_m_K": 7.2, "conductivity_in_100_nm_grains_W_per_m_K": 6.2, "conductivity_by_axis_within_one_100_nm_grain_W_per_m_K": {"a": 7.6, "b": 10, "c": 1.7}, "frequency_below_which_heat_is_carried_in_100_nm_grains_cm-1": {"50%": 198, "90%": 486}, "percent_of_heat_by_the_lowest_three_branches_in_100_nm_grains": 55, "lattice_thermal_diffusivity_mm2_per_s": 1.8, "isochoric_heat_capacity_MJ_per_m3_K": 4.05, "heat_carriers": {"median_free_path_nm": 6.0, "median_speed_km_per_s": 4.8, "median_lifetime_ps": 1.3, "percent_of_heat_capacity_that_carries_half_the_heat": 2.9}, "heat_carriers_along_the_best_direction": {"median_speed_km_per_s": 4.1, "median_lifetime_ps": 1.3, "percent_of_heat_capacity_that_carries_half_the_heat": 2.1}, "heat_carriers_along_the_worst_direction": {"median_speed_km_per_s": 2.1, "median_lifetime_ps": 3.0, "percent_of_heat_capacity_that_carries_half_the_heat": 0.28}, "frequency_below_which_heat_is_carried_cm-1": {"50%": 174, "90%": 467}, "percent_of_heat_by_frequency_cm-1": {"0 to 100": 34, "100 to 200": 23, "200 to 300": 22, "300 to 400": 10, "400 to 500": 4, "500 to 600": 5, "over 600": 3}, "percent_of_heat_by_branch": {"1": 9, "2": 29, "3": 22, "4": 12, "5": 7, "6": 2, "7 to 21": 19}, "modes_that_carry_the_most_heat": [{"branch": 3, "at": "q = (0, 1/17, 0)", "equivalent_wavevectors": 2, "frequency_cm-1": 60, "speed_km_per_s": 8.5, "lifetime_ps": 18, "percent_of_heat": 2.7}, {"branch": 2, "at": "q = (1/11, 1/17, 0)", "equivalent_wavevectors": 4, "frequency_cm-1": 49, "speed_km_per_s": 5.1, "lifetime_ps": 20, "percent_of_heat": 1.8}, {"branch": 3, "at": "q = (1/11, 0, 0)", "equivalent_wavevectors": 2, "frequency_cm-1": 54, "speed_km_per_s": 8.3, "lifetime_ps": 13, "percent_of_heat": 1.7}, {"branch": 2, "at": "q = (1/11, 0, −1/9)", "equivalent_wavevectors": 2, "frequency_cm-1": 34, "speed_km_per_s": 4.8, "lifetime_ps": 33, "percent_of_heat": 1.6}, {"branch": 2, "at": "q = (0, 1/17, 0)", "equivalent_wavevectors": 2, "frequency_cm-1": 37, "speed_km_per_s": 5.3, "lifetime_ps": 27, "percent_of_heat": 1.6}, {"branch": 3, "at": "q = (1/11, 1/17, 0)", "equivalent_wavevectors": 4, "frequency_cm-1": 80, "speed_km_per_s": 8.3, "lifetime_ps": 5.1, "percent_of_heat": 1.2}, {"branch": 3, "at": "q = (0, 1/17, 1/9)", "equivalent_wavevectors": 4, "frequency_cm-1": 64, "speed_km_per_s": 7.8, "lifetime_ps": 4.7, "percent_of_heat": 1.0}, {"branch": 3, "at": "q = (1/11, 1/17, −1/9)", "equivalent_wavevectors": 4, "frequency_cm-1": 81, "speed_km_per_s": 8.2, "lifetime_ps": 4.1, "percent_of_heat": 1.0}], "heat_capacity_weighted_anharmonic_linewidth_percent_of_frequency": 7.7, "that_linewidth_without_four_phonon_scattering_percent": 3.1, "cubic_forces_at_classical_thermal_displacements_percent_of_harmonic": 19, "four_phonon_percent_of_heat_carrying_phonons_scattering": 30, "tunnelling_percent_of_conductivity": 8}, "structure": {"cell": {"a": 4.829, "b": 2.809, "c": 5.091, "beta": 109.9}, "sites": [["Li", "1a", 0, 0, 0], ["Co", "1f", 0, 0.5, 0.5], ["Co", "1g", 0.5, 0, 0.5], ["O", "2m", 0.2321, 0, 0.7015], ["O", "2n", 0.2515, 0.5, 0.2922]], "relaxed_in": "r²SCAN+U (U = 2.3 eV on Co)", "starting_structure": "a calculated one from the Materials Project"}, "ground_state": {"method": "r²SCAN+U", "program": "dft", "energy_above_hull_meV_per_atom": 49, "magnetic_order": "antiferromagnetic"}, "notes_on_the_results": {"notes": ["Those differ slightly, which adds to the error of any difference between the runs, and can by itself fail a check.", "The direction of the lowest principal value lies 2° from the normal to a and b.", "The forces are those of the antiferromagnetic state that was calculated, at 0 K. Its spins or orbitals then have less symmetry than the crystal, so the fit averages the force constants over their domains, and misses the harmonic forces by 1.8%. Heat that the spins carry is left out, and so is their scattering of phonons. That scattering would lower the lattice's part, above all where the spins are disordered. In our test at 300 K, MnF₂, MnO and MnTe, and NiO and Fe₂O₃ with a U, came out at 0.7 to 1.4 times their measured conductivities, but Cr₂O₃ at 3.4 times.", "The conductivity would be 60% higher without four-phonon scattering, and unchanged in the relaxation-time approximation.", "Our own correction for the longest sound waves, which phono3py's mesh samples poorly, gives 7% of the conductivity.", "The grains' walls are taken to scatter every phonon. The conductivity in grains includes 0.59 W/(m K) of tunnelling, which was calculated again with the walls' scattering added to the modes' widths. The values by axis within one grain include tunnelling.", "Tunnelling isn't calculated again for the mean values without four-phonon scattering and with one isotope of each element, but is held at 0.59 W/(m K).", "By the fitted force constants, the lowest optical mode at Γ is 156 cm⁻¹, with 72% of its kinetic energy on Li and 23% on Co (13% on Co1); and the lowest mode of the waves that double the cell, at q = (0, 0, 1/2), is 45 cm⁻¹, moving the atoms mostly along a, with 66% of its kinetic energy on Co (34% on Co1 and 32% on Co2) and 34% on O (19% on O1 and 15% on O2). A mode can be low because its atoms are heavy, so these shares needn't show which atom is held most loosely.", "At 600 K its phonons are strongly damped. Heat then also shifts their frequencies, which is left out, and can change the value by a third or more.", "A separate calculation of its harmonic spectrum, by frozen waves, found no imaginary mode at its own wavevectors.", "The remaining notes are on the crystal's structure and ground state.", "Another structure of this formula, one from the Materials Project in space group I4_1/amd, lies 42 meV per atom below the crystal."]}, "run_times": {"this_property": ["Drawing of randomly displaced supercells: 2 s on 4 vCPUs (AMD EPYC).", "r²SCAN+U single point, 103 runs (spin-polarised): from 24 s (56 atoms, 12 k-points) to 8.7 min (70 atoms, 16 k-points) on 16 vCPUs, summing to 3.7 h.", "r²SCAN+U single point (70 atoms, 12 k-points, spin-polarised): 28 min on 16 vCPUs (Intel Xeon).", "PBEsol+U single point, 4 runs (14 atoms, spin-polarised): from 11 s to 18 s (both of those: 48 k-points, light settings) on 4 vCPUs (Intel Xeon), summing to 60 s.", "PBEsol+U single point, 2 runs (14 atoms, spin-polarised): 15 s (384 k-points) and 17 s (336 k-points) on 16 vCPUs.", "PBEsol+U search for the lowest filling of the orbitals, 2 runs (14 atoms, 3×3×3 k-mesh, spin-polarised, light settings): 10 to 49 s each on 4 vCPUs (Intel Xeon).", "PBEsol+U relaxation (14 atoms, 144 k-points, spin-polarised, 7 steps): 18 s on 16 vCPUs (Intel Xeon).", "PBEsol+U single point with band energies, 3 runs (14 atoms, 336 k-points, spin-polarised): from 8 s (bands at 30 k-points) to 23 s (bands at 272 k-points) on 16 vCPUs, summing to 44 s.", "PBEsol+U DFPT permittivity and Born charges with their ground state (14 atoms, 180 k-points, further k-points of its own for the field's response, spin-polarised): 81 s on 16 vCPUs (Intel Xeon).", "phono3py and FourPhonon, phonon Boltzmann transport with three-phonon scattering and randomly sampled four-phonon processes, after a fit of force constants to given forces (7 atoms, 1,683 three-phonon q-points): 7.9 min on 16 vCPUs (AMD EPYC).", "Together these used 69 vCPU-hours."]}}